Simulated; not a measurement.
{"formula": "RbBaZnF6", "space_group": "Imma", "property": "refractive index and optical absorption", "method": {"name": "r²SCAN by independent particles, moved to HSE06's gap, without excitons, local fields, phonons or spin–orbit coupling", "program": "dft", "known_error": "We have no test on magnets, and in our tests on 54 other crystals with direct gaps over 1.2 eV, it missed the refractive index measured below the gap by 3% on average."}, "notes": ["The onsets share the error of HSE06's gap. We have no test on such magnets, and in our tests on 44 magnetic insulators of 3d metals HSE06 missed the measured gap by 0.7 eV on average.", "Coordinates of k are in the reciprocal axes of the conventional cell.", "The remaining notes are on the crystal's structure and ground state.", "By the formula's charges, its anions' p bands have holes, which r²SCAN tends to spread too far. A real crystal would probably trap those, on single anions or between two, and so have a wider gap.", "r²SCAN can choose the wrong magnetic order, or give one to a crystal that really has none."], "caution": "Some of these results are doubtful; see the notes after them.", "structure": {"cell": {"a": 7.884, "b": 8.306, "c": 9.921}, "sites": [["Rb", "4e", 0, 0.25, 0.5833], ["Ba", "4a", 0, 0, 0], ["Zn", "4c", 0.25, 0.25, 0.25], ["F", "4e", 0, 0.25, 0.1769], ["F", "4e", 0, 0.25, 0.8555], ["F", "16j", 0.2041, 0.0907, 0.3783]], "relaxed_in": "r²SCAN", "starting_structure": "a calculated one from the Alexandria database"}, "values": {"refractive_index_at_long_wavelengths": 1.65, "electronic_permittivity": 2.71, "refractive_index_at_589_nm": 1.91, "refractive_index_at_589_nm_by_polarisation": {"along a": 1.48, "along b": 2.05, "along c": 2.12}, "birefringence_at_long_wavelengths": 0.296, "birefringence_at_589_nm": 0.645, "abbe_number": null, "onset_of_direct_absorption_at_1_per_μm_eV": 1.89, "onset_above_band_gap_eV": 0.29, "onset_of_direct_absorption_at_10_per_μm_eV": 2.32, "direct_absorption_at_589_nm_per_μm": 1.4, "efficiency_of_an_ideal_solar_cell_0.5_μm_thick_by_direct_absorption_percent": 20.4}, "ground_state": {"method": "r²SCAN", "program": "dft", "energy_above_hull_meV_per_atom": 36, "magnetic_order": "antiferromagnetic"}, "notes_on_the_results": {"notes": ["Every transition is moved up by 1.26 eV, which makes the least direct gap 1.60 eV, as in HSE06. That is also its band gap.", "The transition across r²SCAN's least direct gap, at the zone-boundary point k = (0.5, 0, 0.5), is forbidden or nearly so: its Kane energy 2|p|²/m is under 0.01 eV. No transition at that point up to 3.0 eV higher has a mean Kane energy of 1 eV.", "Some polarisation reaches 1 per μm at 1.87 eV, and at 2.34 eV all of them do, a spread of 0.47 eV. By axis, it is first reached at 2.34 eV along a, 1.87 eV along b and 1.89 eV along c. In between, the strongest absorption falls back to 0.97 per μm, at 2.26 eV.", "Up to 9 eV, the mean ε₂, smoothed by 0.1 eV, has peaks of 2.7 at 2.4 eV, 2.1 at 2.9 eV and 4.8 at 4.3 eV.", "Light of 589 nm lies above the direct gap, so the index there is the real part of a complex one, which we haven't tested and which can change fast with the wavelength. The mean index doesn't rise from 656 nm to 486, where it is 1.91 and 1.46, so it has no Abbe number.", "Sunlight (AM1.5G) offers 25.5 mA/cm² above the band gap of 1.60 eV, of which a film 500 nm thick on a mirror, with no reflection at its front, absorbs 17.2. With only the radiative loss of a perfect absorber with that gap, a film's efficiency would be 20.4%. That is as uncertain as the absorption near the edge.", "The shift exceeds the gap that it corrects, so the strength of the absorption near the edge is uncertain. Where that absorption is strong, the index is uncertain too, even at long wavelengths. In a magnet one shift for all transitions is crude, and those within an ion's own shell, which colour many such crystals, are missing."]}, "run_times": {"this_property": ["HSE06 single point with band energies (18 atoms, 3×3×3 k-mesh, bands at 4 k-points, spin-polarised): 22 s on 16 vCPUs (AMD EPYC).", "r²SCAN single point with independent-particle optics (18 atoms, 5×5×5 k-mesh, 148 bands, k·p interpolation between the k-points, spin-polarised): 36 s on 16 vCPUs (AMD EPYC).", "r²SCAN single point with independent-particle optics (18 atoms, 5×5×5 k-mesh, 1 k-point for the optics, 32 empty bands, spin-polarised): 49 s on 16 vCPUs (Intel Xeon).", "Together these used 29 vCPU-minutes."]}}